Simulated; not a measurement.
{"formula": "KClO4", "space_group": "Pnma", "property": "the electronic and static permittivities, Born charges and optical vibrations at Γ", "method": {"name": "the dielectric response, starting from the crystal as relaxed in PBE0", "program": "our DFT code", "run_in": "PBE0", "as_run": ["Our DFT code calculated the response to a field and the vibrations at Γ by perturbation theory in PBE0, for the relaxed crystal. The force constants come from a coarser k-mesh than usual, and are corrected by the change that r²SCAN shows between the two."], "by_quantity": ["birefringence: PBE0, of the electrons alone, at long wavelengths; in size", "refractive index: PBE0, of the electrons alone, at long wavelengths"], "in_general": "Perturbation theory gives the electronic permittivity and, except in most magnets, the Born charges. Where it can't take the ground state's functional, another stands in. Harmonic vibrations give the ions' part. Against measurements, r²SCAN's electronic permittivity was typically 5% off (HSE06's 2%), at worst 31% high or 66% low, and the top frequency 3%. Across 120 crystals, r²SCAN's static permittivity was typically 4% off below 20, and 21% above. Our DFT code gives the electrons' response and force constants. A repeat uses VASP. Our own scripts take slopes where runs give only forces or Berry phases, impose symmetry and sum rules, find the modes, and apply Gonze and Lee's formulas."}, "notes": ["Our DFT code calculated the response to a field and the vibrations at Γ by perturbation theory in PBE0, for the relaxed crystal. The force constants come from a coarser k-mesh than usual, and are corrected by the change that r²SCAN shows between the two."], "values": {"electronic_permittivity": 2.07, "static_permittivity": 6.9, "refractive_index": 1.438, "birefringence": 0.003, "lowest_optical_vibration_at_Γ_in_cm⁻¹": 41, "highest_vibration_at_Γ_without_the_longitudinal_shift_in_cm⁻¹": 1235, "highest_vibration_at_Γ_with_the_longitudinal_shift_in_cm⁻¹": 1244}, "structure": {"cell": {"a": 8.933, "b": 5.773, "c": 7.366}, "sites": [["K", "4c", 0.1815, 0.25, 0.1599], ["Cl", "4c", 0.0673, 0.25, 0.6866], ["O", "4c", 0.1872, 0.25, 0.5568], ["O", "4c", 0.4257, 0.25, 0.9036], ["O", "8d", 0.0795, 0.0469, 0.8001]], "relaxed_in": "PBE0", "starting_structure": "a measured one from the Crystallography Open Database"}, "notes_on_the_results": {"notes": ["Electronic permittivity ε∞, with the ions held: 2.07 along a, 2.07 along b and 2.07 along c, with a mean of 2.07. Well below the gap and above the vibrations, the mean gives a refractive index of 1.438, and the birefringence is 0.003.", "Born charges in e, as means over directions: K +1.24, Cl +3.26, O1 −1.11 (principal values −1.80, −0.77 and −0.75), O2 −1.09 (principal values −1.86, −0.72 and −0.68), O3 −1.15 (principal values −1.90, −0.80 and −0.76).", "Static permittivity, with the ions free and the cell held: 5.64 along a, 9.03 along b and 6.12 along c, with a mean of 6.93. Of the 4.86 that the ions add to the mean, 1.60 comes from the vibration at 51 cm⁻¹ (kinetic energy 68% O and 29% K), 0.63 from that at 78 cm⁻¹ (61% O, 29% K and 10% Cl) and 0.56 from that at 119 cm⁻¹ (57% K and 36% O). The polar vibrations' mean frequency, weighted by what each adds and taken over inverse squares, is 69 cm⁻¹.", "Optical vibrations at Γ, without the longitudinal shift, run from 41 to 1235 cm⁻¹, and number 69. The lowest one's kinetic energy is 57% O and 42% K, and the highest one's 56% O and 44% Cl. With the field that a long polar wave brings, the highest frequency in any direction is 1244 cm⁻¹."]}, "run_times": {"this_calculation": ["Our DFT code, PBE0 DFPT Γ-point phonons with their ground state (24 atoms, 12 k-points): 39 min on 16 vCPUs (Intel Xeon).", "Our DFT code, r²SCAN DFPT Γ-point phonons with their ground state, 2 runs (24 atoms): 20 s (12 k-points) and 25 s (24 k-points) on 16 vCPUs (AMD EPYC).", "Our DFT code, PBE0 single point (24 atoms, 8 k-points): 11 s on 16 vCPUs (AMD EPYC).", "Our DFT code, PBE0 DFPT permittivity and Born charges with their ground state (24 atoms, 8 k-points): 5.7 min on 16 vCPUs (AMD EPYC).", "Together these used 12 vCPU-hours."]}}